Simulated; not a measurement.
{"formula": "Au2Zn3", "space_group": "P-3m1", "property": "optical response and colour of a metal", "method": {"name": "r²SCAN", "program": "dft", "known_error": "In our tests on 21 metals, its reflectance near 633 nm missed the measured one by 4 percentage points in the median, but by 19 to 28 in copper, TiN and AuAl₂, and in an earlier test by 38 in VN."}, "notes": ["The spectrum is that of independent particles, without local fields or spin–orbit coupling. The free electrons' damping isn't calculated, but taken as 0.1 eV. The transitions between bands are smeared by 0.1 eV, and their lifetimes, which would smooth peaks and dips, are left out.", "A reflectance is a flat surface's at normal incidence, and the colour is that of its mirror reflection in daylight. They and ε are means over polarisations. The film is free-standing and has that mean ε, and the sunlight is AM1.5G. The sphere is far smaller than the wavelength, and a value for a range is a mean over photon energy. The dip is the lowest clear local minimum from 390 to 750 nm, and its place is only rough.", "r²SCAN puts the filled d bands of Au too high, so any transitions from them begin too low, in a true metal by some tenths of an eV.", "The lowest plasmon is taken as the first energy at which ε₁ rises through zero with an ε₂ under 2, or under 5 if that zero is sharp. The strongest peak of energy loss can lie far higher. Over 8 eV ε₁ often grazes zero, so the plasmon can be many eV wide, and another zero could have counted. Its energy hasn't been tested against measurement."], "structure": {"cell": {"a": 4.307, "c": 5.346}, "sites": [["Au", "2d", "1/3", "2/3", 0.1663], ["Zn", "1a", 0, 0, 0], ["Zn", "2d", "1/3", "2/3", 0.6429]], "relaxed_in": "r²SCAN", "starting_structure": "a calculated one from the Alexandria database"}, "values": {"unscreened_plasma_energy_of_free_electrons_eV": 7.73, "least_unscreened_plasma_energy_over_polarisations_eV": 7.25, "polarisation_of_plasmon_and_onset": "none, as they are those of the mean ε", "lowest_plasmon_eV": 10.65, "interband_onset_eV": null, "reflectance_percent": {"450 nm": 61, "550 nm": 64, "633 nm": 61, "650 nm": 60}, "permittivity_at_633_nm": {"ε1": -6.7, "ε2": 19}, "dip_in_reflectance": {"wavelength_nm": 660, "reflectance_percent": 60}, "interband_ε2": {"0.5 eV": 24, "0.75 eV": 27, "1 eV": 23, "1.25 eV": 13, "1.5 eV": 10, "2 eV": 18, "3 eV": 10, "5 eV": 4.2}, "plasmonic_quality_−ε1/ε2_at_633_nm": 0.36, "colour_CIELAB": {"L*": 84, "a*": -1, "b*": 1, "C*": 2}, "sunlight_absorbed_by_an_opaque_piece_percent": 27, "daylight_through_a_10_nm_film_percent": 25, "width_of_hyperbolic_range_eV": 0.0, "absorption_of_a_small_sphere_in_water_um2_per_um3": {"400 to 700 nm": 18, "700 to 1350 nm": 4.3}, "mean_interband_ε2_from_800_to_2500_nm": 20}, "ground_state": {"method": "r²SCAN", "program": "dft", "energy_above_hull_meV_per_atom": 0, "magnetic_order": "none"}, "notes_on_the_results": {"notes": ["The free electrons' plasma energy is 7.73 eV (8.0 across c and 7.3 along c). The mean ε₁ first rises through zero at 7.60 eV, but with an ε₂ of 2.3 that is too damped to count as a plasmon. With such a loss a zero counts only if its width is under a fifth of its energy, and this one's width is 5.98 eV. The lowest zero that is sharp, or has little loss, is the plasmon at 10.65 eV.", "Up to 8 eV, the mean ε₂ of the transitions between bands has local peaks of 28 at 0.7 eV and 18 at 2.0 eV. It is already over 1 at 0.3 eV, the lowest energy that is looked at, so no onset is given. A clear window, in which it stays under 1 just above the plasmon, is looked for only where the plasmon lies under 5 eV.", "The absorption of a small sphere of it in water has no strong, clear peak between 0.5 and 5 eV, but rises to 125 μm² per μm³ by 5 eV. The sphere's plasmon needs ε₁ near −3.5 and a small ε₂.", "From 7.43 eV to 7.67 eV, ε₁ is negative for one polarisation and positive for another, and that is the widest of several such stretches. But to count as hyperbolic it has to be larger in size than ε₂ in both, and no such range is 0.05 eV wide. Within that stretch it comes nearest at 7.57 eV, where ε is −0.09 + 2.2i across c and 0.10 + 2.4i along c."]}, "run_times": {"this_property": ["r²SCAN single point with independent-particle optics (5 atoms, 800 k-points, 65 bands, k·p interpolation between the k-points): 43 s on 4 vCPUs (AMD EPYC)."]}}